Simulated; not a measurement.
{"formula": "Cr2MnGaN", "space_group": "Pmm2", "property": "electric field gradients and quadrupole couplings", "method": {"name": "r²SCAN", "program": "dft", "known_error": "In our tests on 74 crystals, none a known magnet or with a U, 83 quadrupole couplings lay typically 10% from the measured ones, but small ones can be far off, and in four salts with nearly degenerate d orbitals Fe's Mössbauer splittings were mostly 1.6 to 3 times too large."}, "notes": ["The gradients are for atoms at rest. Vzz is the tensor's principal value of largest size. A coupling is the size of eQVzz/h, for the isotope's tabulated quadrupole moment Q (Stone, IAEA, INDC(NDS)-0833, 2021). A site's number counts its element's sites in the structure's order.", "The gradients are those of the magnetic state, whose order, uneven filling of the orbitals or slight distortion can give a site a gradient or an asymmetry that the structure's symmetry forbids. Where it makes a site's atoms differ, the largest is given. An NQR line leaves out the hyperfine field of that order, which would split it.", "The remaining notes are on the crystal's structure and ground state.", "A non-collinear magnetic order, of which none was calculated, may be lower.", "r²SCAN can give a metal moments that are too large, or that the real one lacks, and can choose the wrong order.", "r²SCAN puts the magnetic metals Cr, Fe and Co too low in energy beside many of their compounds, so this crystal's energy above the hull may be too high."], "caution": "Some of these results are doubtful; see the notes after them.", "structure": {"cell": {"a": 3.953, "b": 4.005, "c": 3.957}, "sites": [["Cr", "1a", 0, 0, 0], ["Cr", "1b", 0, 0.5, 0.4509], ["Mn", "1c", 0.5, 0, 0.537], ["Ga", "1d", 0.5, 0.5, 0.9971], ["N", "1a", 0, 0, 0.5014]], "relaxed_in": "r²SCAN", "starting_structure": "a calculated one from the Alexandria database"}, "values": {"sites": {"Cr1": {"Vzz_1e21_V_per_m2": -7.11, "asymmetry": 0.1, "isotope": "53Cr", "quadrupole_coupling_size_MHz": 25.8, "highest_NQR_line_MHz": 12.9}, "Cr2": {"Vzz_1e21_V_per_m2": -6.89, "asymmetry": 0.1, "isotope": "53Cr", "quadrupole_coupling_size_MHz": 25.0, "highest_NQR_line_MHz": 12.5}, "Mn": {"Vzz_1e21_V_per_m2": -9.24, "asymmetry": 0.08, "isotope": "55Mn", "quadrupole_coupling_size_MHz": 73.7, "highest_NQR_line_MHz": 22.1}, "Ga": {"Vzz_1e21_V_per_m2": 1.26, "asymmetry": 0.91, "Vzz_axis": "along c", "isotope": "69Ga", "quadrupole_coupling_size_MHz": 5.19, "highest_NQR_line_MHz": 2.93}, "N": {"Vzz_1e21_V_per_m2": 1.31, "asymmetry": 0.8, "isotope": "14N", "quadrupole_coupling_size_MHz": 0.647, "highest_NQR_line_MHz": 0.614}}}, "ground_state": {"method": "r²SCAN", "program": "dft", "energy_above_hull_meV_per_atom": 73, "magnetic_order": "antiferromagnetic"}, "notes_on_the_results": {"notes": ["By Löwdin's projections, Ga's p orbital along the axis of Vzz holds 0.90 electrons, and the two across it 0.91 each on average. These counts move charge from anions to cations, so they compare only between sites with like neighbours, and to about 0.03 electron. In our tests an imbalance of under 0.2 electron followed the gradient poorly.", "At Cr1, Cr2, Mn and N, a coarser mesh of k-points may change the gradient by up to a quarter, or by 0.04 × 10²¹ V/m² where it is small.", "Where the asymmetry is near 1, Vzz's sign and axis say little.", "The remaining notes are on the crystal's structure and ground state.", "The crystal's relaxation began in space group P4/mmm with 5 atoms in the primitive cell, and didn't keep that symmetry."]}, "run_times": {"this_property": ["r²SCAN single point with electric field gradients, 2 runs (10 atoms, spin-polarised): 60 s (1,440 k-points) and 2.2 min (3,150 k-points) on 16 vCPUs (AMD EPYC).", "r²SCAN single point (10 atoms, 700 k-points, spin-polarised): 44 s on 16 vCPUs (AMD EPYC).", "Together these used 62 vCPU-minutes."]}}